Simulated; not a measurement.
{"subject": "Diffusion of one Fe adatom at a B step (with a triangular microfacet) of Hf(0001)", "series": ["Adatoms at a B step (with a triangular microfacet) of Hf(0001), in which the adatom changes", "Fe adatoms at a B step (with a triangular microfacet) of metals' close-packed faces, in which the substrate's metal changes"], "substrate": "The cell has Hf₁₀₈ and one adatom, in 9.48 × 22.45 Å at 90°, and is 26.1 Å high. It was cut from the hcp crystal (a = 3.160 Å in PBEsol, and r²SCAN+rVV10's c/a of 1.577), with close-packed rows along x, and its lowest 54 atoms are held. The slab is the vicinal (1 0 -1 8) face, whose straight steps have no kinks and lie only four or five rows apart. The clean slab was relaxed in each semilocal method, also from one random shake, which found nothing lower by over 0.02 eV. No other reconstruction was tried, whatever the real face does.", "method": {"PBEsol": "Plane-wave PAW in the DFT code, with a cutoff of 420 eV (the middle of a smooth one), 4 × 2 k-points shifted off Γ, Gaussian smearing of 0.15 eV extrapolated to zero, and a dipole correction. Spin is collinear, with a free moment. Each site and saddle is converged to 0.03 eV/Å on DFT's own forces, and each saddle's DFT curvature along its path is negative or nearly zero, unless a doubt says otherwise. Forces had an SCF tolerance of 1e-6 eV an atom, which is looser than the default. Each energy had the default, and the program's search for lower electronic states. In a magnetic slab that search keeps the order of the slab's moments.", "r²SCAN+rVV10": "Converged in the same way at its own lattice constant (+0.8%), with a cutoff of 510 eV. PBEsol's points didn't give its barriers, so it had a search of its own, from those paths.", "RPBE": "Converged in the same way at its own lattice constant (+2.3%), with a cutoff of 420 eV. PBEsol's points didn't give its barriers, so it had a search of its own, from those paths.", "search": "The learned potential PET-OMat-S v1.0.0 and then PET-OMAD-S v1.0.0, corrected to this case's 55 PBEsol points, proposed the structures. From 23 unlike places it found 8 sites and traced 5 paths between sites, and 1 exchange with one surface atom, of which DFT followed the lowest if it came within about 0.6 eV of the hops. Every energy here is DFT's, but which sites a saddle joins, and the stability of each point in other directions, rest on that corrected potential.", "left_out": "The energies have no zero-point or thermal part, and no spin–orbit coupling. The cell is neutral, and the surface has no defects but those named."}, "known_errors": ["Against 5 measured barriers along steps, r²SCAN+rVV10's median error is 35% (0.27 eV), and against 10 measured Ehrlich–Schwoebel barriers it is 0.15 eV (120% of their mean size), with 0.68 eV the worst. PBEsol's are 39% and 136%, and RPBE's 30% and 98%. Always guessing the median measured value would err by 18% and 0.05 eV (44%), so both miss our marks. It was noticed afterwards that one measured descent probably counts from a trap at the step's brink. Counted so, r²SCAN+rVV10's median error falls to 0.10 eV (85%), which still misses. Real steps have kinks, at which descent can be easier. On flat faces, mostly of metals, r²SCAN+rVV10's barriers have a median error of 26% against 87 measurements, which misses our mark of 20%.", "Against 26 measured adsorption energies of metal atoms, nearly all on metals, r²SCAN+rVV10's median error is 26% (0.53 eV; always guessing the measured median gives 15%), and it binds too strongly in 21. That misses our mark of 10%.", "A harder search from other starts, begun on another potential, was made for 7 random cases of this sort (1 slower one had not ended, and may do worse). It changed none of 27 barriers by over 0.03 eV, and 1 more had a value in only one of the searches. Rearranged structures are only met by chance, and it met one over 0.1 eV below the usual search's lowest in none of those cases.", "In 4 random cases at steps, one more layer with a finer k-mesh and more vacuum changed barriers by a mean of 0.02 eV (4% of their mean size) and at most 0.05 eV, and adsorption energies by a mean of 0.01 eV (1% or less of their mean size) and at most 0.01 eV. It changed one case's Ehrlich–Schwoebel barriers by more, from +0.09 to -0.06 eV by a hop, and from -0.07 to -0.16 by exchange. Wider terraces weren't tried. "], "meanings": "An adsorption energy is from the clean slab and the free atom, and is negative where the atom binds. The terrace's hop runs along the step, between the first and second rows behind the edge's own. A barrier for descending counts from the lowest site at the brink, or from the terrace's if the brink has none. An Ehrlich–Schwoebel barrier is the descent's saddle less that of the terrace's hop. In an exchange the adatom takes the place of an atom of the edge, and pushes it out to the step's foot. Exchange on the terrace and along the foot isn't covered, though on some (100) faces it is the terrace's easier move.", "doubts": ["Some of these results are doubtful; see the notes after them."], "energies_eV": {"barrier for hopping on the terrace": {"r²SCAN+rVV10": 0.079, "RPBE": 0.105}, "barrier for hopping along the step's foot": {"PBEsol": 0.096, "r²SCAN+rVV10": 0.22, "RPBE": 0.101}, "barrier for descending by a hop": {"PBEsol": 1.5, "r²SCAN+rVV10": 1.136, "RPBE": 1.19}, "Ehrlich–Schwoebel barrier, by a hop": {"PBEsol": 1.042, "r²SCAN+rVV10": 1.092, "RPBE": 0.977}, "barrier for descending by exchange": {"PBEsol": 0.319, "r²SCAN+rVV10": 0.349, "RPBE": 0.322}, "Ehrlich–Schwoebel barrier, by exchange": {"PBEsol": -0.139, "r²SCAN+rVV10": 0.304, "RPBE": 0.109}, "energy at the step's foot, from the terrace": {"r²SCAN+rVV10": -0.716, "RPBE": -0.694}, "adsorption energy at the step's foot": {"PBEsol": -5.614, "r²SCAN+rVV10": -4.609, "RPBE": -4.228}, "adsorption energy in the rearranged structure": {"PBEsol": -5.892}}, "agreement_between_methods": ["The barrier for hopping along the step's foot spans 0.124 eV among these 3 methods, or 89% of their mean size.", "They disagree on the sign of the Ehrlich–Schwoebel barrier, by exchange.", "The adsorption energy at the step's foot spans 1.386 eV among these 3 methods, or 29% of their mean size.", "Of descent by a hop and descent by exchange, descent by exchange is lower in PBEsol, r²SCAN+rVV10 and RPBE."], "rates_per_second": {"about": "At 25, 100, 250 and 400 °C, for crossing one copy of that saddle from the site that its barrier counts from, by transition-state theory with no tunnelling or recrossing. Every method takes PBEsol's prefactors, which treat the adatom alone, on a held slab, as a quantum harmonic oscillator. The prefactors haven't been checked against measurements, and an error of 0.1 eV in a barrier changes a rate 49-fold at 25 °C and 5.6-fold at 400 °C.", "hopping on the terrace": {"prefactor": "7.6e12, 7.4e12, 7.3e12, 7.2e12 (from vibrations of 3.4, 3.7 and 7.5 THz at the site, and 3.4 and 3.9 THz across the saddle)", "note": "The barrier is under 3 kT from 100 °C in r²SCAN+rVV10, and from 250 °C in RPBE. The motion is then no longer by separate hops, and the rate is only a scale.", "PBEsol": "4.5e8, 3.1e9, 2.8e10, 9.7e10", "r²SCAN+rVV10": "3.5e11, 6.4e11, 1.3e12, 1.9e12", "RPBE": "1.3e11, 2.8e11, 7.1e11, 1.2e12", "fastest_over_slowest": "7.8e2, 2.0e2, 44, 19"}, "hopping along the step's foot": {"prefactor": "3.3e12, 3.3e12, 3.3e12, 3.3e12 (from vibrations of 2.8, 5.6 and 6.5 THz at the site, and 4.7 and 6.8 THz across the saddle)", "note": "The barrier is under 3 kT from 100 °C in PBEsol, and from 250 °C in RPBE. The motion is then no longer by separate hops, and the rate is only a scale.", "PBEsol": "7.9e10, 1.7e11, 3.9e11, 6.2e11", "r²SCAN+rVV10": "6.3e8, 3.5e9, 2.5e10, 7.4e10", "RPBE": "6.5e10, 1.4e11, 3.5e11, 5.7e11", "fastest_over_slowest": "1.2e2, 47, 16, 8.5"}, "descending by a hop": {"prefactor": "3.8e12, 3.8e12, 3.7e12, 3.7e12 (from vibrations of 3.4, 4.4 and 7.7 THz at the site, and 4.5 and 6.8 THz across the saddle)", "PBEsol": "1.7e-13, 2.1e-8, 1.3e-2, 2.2e1", "r²SCAN+rVV10": "2.4e-7, 1.7e-3, 4.3e1, 1.2e4", "RPBE": "2.9e-8, 3.2e-4, 1.3e1, 4.6e3", "fastest_over_slowest": "1.4e6, 8.2e4, 3.2e3, 5.3e2"}, "descending by exchange": {"prefactor": "7.6e12, 7.4e12, 7.3e12, 7.2e12 (assumed to be that for hopping on the terrace, so these rates may be tenfold off or more)", "PBEsol": "3.1e7, 3.6e8, 6.2e9, 3.0e10", "r²SCAN+rVV10": "9.6e6, 1.4e8, 3.2e9, 1.8e10", "RPBE": "2.7e7, 3.3e8, 5.8e9, 2.8e10", "fastest_over_slowest": "3.2, 2.5, 1.9, 1.7"}}, "sites_and_saddles_in_PBEsol": {"terrace site": {"nearest_neighbours_A": "1 Hf at 2.37, 2 Hf at 2.41", "distance_beyond_the_edge's_row_A": -3.62, "height_over_the_edge's_row_A": 1.7, "most_displaced_atom_of_the_slab": "Hf, by 0.08 Å", "adatom's_Hirshfeld_moment_muB": 0.0, "change_in_the_work_function_eV": -0.03, "atoms_around_the_adatom_A": "Fe 0.00 0.00 0.00; Hf 0.00 -1.34 -1.95; Hf 1.53 1.28 -1.36; Hf -1.53 1.28 -1.36; Hf 3.12 -1.41 -1.90; Hf -3.13 -1.41 -1.90; Hf 0.00 3.88 -0.85"}, "saddle on the terrace": {"nearest_neighbours_A": "1 Hf at 2.40, 1 Hf at 2.42, 1 Hf at 2.51", "distance_beyond_the_edge's_row_A": -4.37, "height_over_the_edge's_row_A": 1.71, "most_displaced_atom_of_the_slab": "Hf, by 0.12 Å", "adatom's_Hirshfeld_moment_muB": 1.11, "cell's_moment_muB": 0.5, "change_in_the_work_function_eV": -0.02, "adatom's_rough_share_of_the_motion_along_the_path": 0.7, "atoms_around_the_adatom_A": "Fe 0.00 0.00 0.00; Hf 1.41 -0.67 -1.83; Hf -0.18 2.07 -1.24; Hf -1.69 -0.65 -1.74; Hf 2.97 2.04 -1.14; Hf -0.16 0.72 -4.00; Hf -3.35 2.06 -1.16; Hf -0.15 -3.43 -2.34"}, "site at the brink": {"energy_over_the_terrace_site_eV": -0.208, "nearest_neighbours_A": "3 Hf at 2.36", "distance_beyond_the_edge's_row_A": -0.93, "height_over_the_edge's_row_A": 1.62, "most_displaced_atom_of_the_slab": "Hf, by 0.10 Å", "adatom's_Hirshfeld_moment_muB": 0.0, "change_in_the_work_function_eV": 0.04, "atoms_around_the_adatom_A": "Fe 0.00 0.00 0.00; Hf 1.52 1.25 -1.30; Hf -1.52 1.25 -1.30; Hf 0.00 -1.35 -1.94; Hf 3.14 -1.30 -1.82; Hf -3.14 -1.30 -1.82"}, "saddle of the descent by a hop": {"energy_over_the_terrace_site_eV": 1.292, "nearest_neighbours_A": "2 Hf at 2.23", "distance_beyond_the_edge's_row_A": 0.7, "height_over_the_edge's_row_A": 0.7, "most_displaced_atom_of_the_slab": "Hf, by 0.48 Å", "adatom's_Hirshfeld_moment_muB": 1.03, "cell's_moment_muB": 0.69, "change_in_the_work_function_eV": 0.1, "adatom's_rough_share_of_the_motion_along_the_path": 0.97, "atoms_around_the_adatom_A": "Fe 0.00 0.00 0.00; Hf 2.02 -0.45 -0.83; Hf -2.02 -0.46 -0.83; Hf 0.00 0.76 -2.59; Hf 0.00 -2.64 -1.19; Hf -1.62 -1.80 -3.51; Hf 1.62 -1.80 -3.51"}, "saddle of the descent by exchange": {"energy_over_the_terrace_site_eV": 0.111, "nearest_neighbours_A": "1 Hf at 2.31, 1 Hf at 2.38, 1 Hf at 2.64, 1 Hf at 2.73", "distance_beyond_the_edge's_row_A": -1.16, "height_over_the_edge's_row_A": 1.33, "most_displaced_atom_of_the_slab": "Hf, by 0.52 Å", "adatom's_Hirshfeld_moment_muB": 0.91, "cell's_moment_muB": 0.66, "change_in_the_work_function_eV": 0.02, "adatom's_rough_share_of_the_motion_along_the_path": 0.3, "atoms_around_the_adatom_A": "Fe 0.00 0.00 0.00; Hf -0.86 1.90 -1.00; Hf 1.01 -1.42 -1.63; Hf 2.09 1.26 -1.01; Hf -2.13 -1.01 -1.37; Hf -0.56 0.20 -3.63"}, "site at the step's foot": {"nearest_neighbours_A": "1 Hf at 2.32, 1 Hf at 2.47, 2 Hf at 2.50", "distance_beyond_the_edge's_row_A": 1.98, "height_over_the_edge's_row_A": -0.64, "most_displaced_atom_of_the_slab": "Hf, by 0.30 Å", "adatom's_Hirshfeld_moment_muB": 0.0, "change_in_the_work_function_eV": 0.03, "atoms_around_the_adatom_A": "Fe 0.00 0.00 0.00; Hf 0.00 -2.29 0.38; Hf 0.00 2.05 -1.38; Hf 1.54 -0.64 -1.86; Hf -1.54 -0.64 -1.86; Hf 3.14 -2.03 0.21; Hf -3.14 -2.03 0.21; Hf 3.13 1.93 -1.22; Hf -3.13 1.93 -1.22"}, "saddle along the step's foot": {"energy_over_the_terrace_site_eV": -0.842, "nearest_neighbours_A": "1 Hf at 2.31, 1 Hf at 2.38, 1 Hf at 2.55", "distance_beyond_the_edge's_row_A": 2.01, "height_over_the_edge's_row_A": -0.62, "most_displaced_atom_of_the_slab": "Hf, by 0.18 Å", "adatom's_Hirshfeld_moment_muB": 0.0, "change_in_the_work_function_eV": 0.06, "adatom's_rough_share_of_the_motion_along_the_path": 0.85, "atoms_around_the_adatom_A": "Fe 0.00 0.00 0.00; Hf 0.72 -0.70 -2.08; Hf -0.81 -2.22 0.26; Hf -0.85 2.00 -1.35; Hf 2.22 -1.96 0.13; Hf -2.36 -0.68 -1.80; Hf 2.21 1.82 -1.23"}, "rearranged structure": {"energy_over_the_terrace_site_eV": -1.217, "nearest_neighbours_A": "1 Hf at 2.40, 1 Hf at 2.44, 1 Hf at 2.51, 1 Hf at 2.59, 1 Hf at 2.62, 1 Hf at 2.81", "distance_beyond_the_edge's_row_A": -0.33, "height_over_the_edge's_row_A": -0.34, "most_displaced_atom_of_the_slab": "Hf, by 1.97 Å, with its neighbours 1 Fe at 2.40, 2 Hf at 2.91, 1 Hf at 2.98, 1 Hf at 3.05 Å", "adatom's_Hirshfeld_moment_muB": 0.0, "change_in_the_work_function_eV": -0.11, "atoms_around_the_adatom_A": "Fe 0.00 0.00 0.00; Hf -0.66 2.19 0.71; Hf 2.37 0.25 0.53; Hf -0.70 -1.03 -2.18; Hf 0.98 -2.40 -0.04; Hf 1.04 1.71 -1.69; Hf -2.80 0.05 0.29; Hf -2.08 1.77 -1.80; Hf 2.48 -0.98 -2.17; Hf -2.20 -2.66 -0.11"}}, "clean_surface": {"work_function_eV": {"PBEsol": 4.03, "r²SCAN+rVV10": 4.02, "RPBE": 3.82}, "largest_Hirshfeld_moment_of_an_atom_muB": {"PBEsol": 0.0, "r²SCAN+rVV10": 0.84, "RPBE": 0.0}}, "free_atom": {"moment_muB": {"PBEsol": 4.0, "r²SCAN+rVV10": 4.0, "RPBE": 4.0}}, "notes_on_the_results": {"doubts": ["The search met a structure in which the atom has gone beneath the surface, or displaced or reacted with its atoms, and which is 0.28 eV lower in PBEsol. So any barriers are those of a metastable adatom. In PBEsol that structure is the exchange's end.", "The separate search in r²SCAN+rVV10 and RPBE gave a lower barrier for hopping on the terrace. Its saddle isn't quite PBEsol's, so the difference may be a missed path's, and not the functional's.", "The separate search in r²SCAN+rVV10 and RPBE gave a lower barrier for descending by a hop. Its saddle isn't quite PBEsol's, so the difference may be a missed path's, and not the functional's.", "For the saddle of the descent by exchange, the program warned in r²SCAN+rVV10 of reoriented spins.", "The methods give the adatom unlike spins at its lowest site, with 0.0 μB in PBEsol, 2.5 μB in r²SCAN+rVV10 and 0.0 μB in RPBE.", "The clean slab is magnetic in r²SCAN+rVV10 (up to 0.84 μB on an atom), but not in PBEsol and RPBE. That magnetism may be an error of the functional, which its values then carry."]}, "run_times": ["r²SCAN+rVV10 relaxation of a bulk metal in the DFT code (2 atoms): 16 s on 8 vCPUs (AMD EPYC).", "r²SCAN+rVV10 relaxation of a clean slab (108 atoms): 656 s on one H100.", "PBEsol relaxation of a bulk metal in the DFT code (2 atoms): 10 s on 8 vCPUs (AMD EPYC).", "PBEsol relaxation of a clean slab, 2 runs (108 atoms): 37 to 56 s each on one H100.", "search for sites and paths on the learned potential PET-OMat-S v1.0.0 (109 atoms): 437 s on 8 vCPUs (Intel Xeon).", "PBEsol single points that steer the search in the DFT code, 12 runs (109 atoms): 21 to 57 s each on one H100.", "search for sites and paths on the learned potential PET-OMAD-S v1.0.0, corrected to the DFT points so far (109 atoms): 442 s on 16 vCPUs (Intel Xeon).", "search for sites and paths on the learned potential PET-OMAD-S v1.0.0, corrected to the DFT points so far, 14 runs (109 atoms): 122 to 543 s each on 8 vCPUs (AMD EPYC, Intel Xeon).", "PBEsol points that settle a minimum, and its search for lower states, in the DFT code, 6 runs (109 atoms): 74 to 124 s each on one H100.", "PBEsol points that settle a saddle, and its search for lower states, in the DFT code, 5 runs (109 atoms): 88 to 168 s each on one H100.", "PBEsol single point of a clean slab, with the search for lower states, in the DFT code (108 atoms): 53 s on one H100.", "PBEsol states of a free atom in the DFT code (1 atoms): 20 s on 8 vCPUs (AMD EPYC).", "PBEsol single points for the adatom's vibrations in the DFT code, 6 runs (109 atoms): 48 to 117 s each on one H100.", "r²SCAN+rVV10 single point of a clean slab, with the search for lower states, in the DFT code (108 atoms): 219 s on one H100.", "r²SCAN+rVV10 states of a free atom in the DFT code (1 atoms): 74 s on 8 vCPUs (AMD EPYC).", "r²SCAN+rVV10 points that settle a minimum, and its search for lower states, in the DFT code, 5 runs (109 atoms): 331 to 612 s each on one H100.", "r²SCAN+rVV10 points that settle a saddle, and its search for lower states, in the DFT code, 9 runs (109 atoms): 305 to 5,145 s each on one H100.", "r²SCAN+rVV10 single points that steer the search in the DFT code, 4 runs (109 atoms): 139 to 309 s each on one H100.", "RPBE relaxation of a bulk metal in the DFT code (2 atoms): 22 s on 8 vCPUs (AMD EPYC).", "RPBE relaxation of a clean slab, 2 runs (108 atoms): 85 to 247 s each on one H100.", "RPBE single point of a clean slab, with the search for lower states, in the DFT code (108 atoms): 235 s on one H100.", "RPBE states of a free atom in the DFT code (1 atoms): 76 s on 8 vCPUs (AMD EPYC).", "RPBE points that settle a minimum, and its search for lower states, in the DFT code, 4 runs (109 atoms): 148 to 335 s each on one H100.", "RPBE points that settle a saddle, and its search for lower states, in the DFT code, 6 runs (109 atoms): 175 to 299 s each on one H100.", "RPBE single points that steer the search in the DFT code, 2 runs (109 atoms): 35 to 69 s each on one H100."]}